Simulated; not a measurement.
{"step": "CH3N(CH2)CH2CH2N(CH3)CH3* → CH3N(CH3)CH2CH2NCH3* + CH2*", "face": "NiSi(111)", "about": "Part of a network of reactions for the thermal atomic layer deposition of NiSi on itself. The slab was cut from the crystal at rev-vdW-DF2's lattice (a = 5.156, b = 3.364, c = 5.600 Å), and is 8.2 Å thick, with its lowest 57% of atoms held and Ni and Si outermost. In rev-vdW-DF2 it had the lowest surface energy, by only 1 to 3%, of 39 endings of 9 low-index faces that aren't polar, each in its smallest cell, at chemical potentials midway between those of the film's equilibria with its two neighbouring solids. In rev-vdW-DF2's tests of this slab with Cl, CO and an adatom, a finer k-mesh than the energies' moved an energy of adsorption by up to 0.01 eV (0.8%), a wider cell (where the site was the same) by 0.009 eV (0.7%), and more held layers by 0.03 eV (2.3%), where the percentages are of those energies' mean size.", "method": "Plane-wave PAW DFT in our DFT code. rev-vdW-DF2 made the structures and vibrations, from starts that learned potentials proposed, and r²SCAN+rVV10, optB88-vdW and RPBE are single points on those structures. optB88-vdW is close kin to rev-vdW-DF2, so their agreement shows little, and RPBE has no dispersion, so it binds large fragments too weakly. A star marks what is adsorbed. Each fragment is alone in its cell on a clean face, where a film that grows is crowded and rough. Energies are electronic, with no zero-point energy unless they say so. The slab is Ni42Si48, with its lowest 51 atoms held, in a cell of 1.16 nm² by 25 Å, with a dipole correction. Its k-mesh is 2×2 shifted for structures and 3×3 shifted for energies, which are extrapolated from a Gaussian smearing of 0.2 eV. Each energy had a search for lower electronic states. rev-vdW-DF2's also tested for a magnet, and the other methods have spin only where it found one. Wavenumbers are with the slab held still, so by the reduced mass the stretch of a bond to one of its atoms is too low, by up to about half where that atom is much the lighter. Reactants and products are each at their lowest found, and apart, from runs that aren't among those timed here. Atoms count as bonded within 1.22 times the sum of their covalent radii plus 0.1 Å, and hollows of different stacking aren't told apart.", "search": "The learned potential PET-MAD began 18 scans and 40 guesses with the bonds half made, and refined the lowest, which it also tried at 24 other places. Another learned potential climbed from 32 copies of the lowest tops. DFT tried 2 of the lowest paths, and a lower one may exist. Moves between sites and conformers are taken to be faster than the step. One calculator jumped between all these structures, which is the likely cause of any warning on its trajectory's energy.", "known_errors": ["Against 15 barriers of small molecules on Ru, Rh, Ir and NiAl, derived from measurements (three are those of functionals that match molecular beams, one of them RPBE), the mean absolute error was 0.41 eV (46% of the mean size) in rev-vdW-DF2, 0.50 (55%) in r²SCAN+rVV10, 0.35 (39%) in optB88-vdW and 0.16 (18%) in RPBE. On average rev-vdW-DF2 put the 7 from the gas 0.56 eV (77%) too low, the 5 splittings on the surface 0.29 eV (31%) too low and the 3 recombinations 0.28 eV (22%) too high. In rev-vdW-DF2, 29 differences between them of over 0.2 eV (0.87 on average) were 58% off, and 86% had the right sign. So rev-vdW-DF2 missed our pass mark (0.2 eV and 25%, with differences under 50% off and 85% right in sign). RPBE met it. Trends between faces are barely tested. No measured case had a halogen, a precursor or a large ligand, or was on Mo or a silicide.", "A random 162 steps were searched again on PET-MAD alone, about three times as hard and from another seed. In rev-vdW-DF2 its top was over 0.1 eV lower (about 14% of a typical barrier) in 24, and that much higher in 11. Only 10 of the lower ones were converged saddles that lead to the products, and those were at most 0.5 eV lower.", "As a test of the program alone, VASP made r²SCAN+rVV10 single points on the same structures for 1099 steps of smaller fragments without spin. Its barriers differed from our DFT code's by a mean 0.004 eV (0.6% of their mean size), and by at most 0.03."], "outcome": "The top is a saddle that was converged on DFT's forces, with a negative curvature along its mode. DFT relaxations from its two sides gave the structures before and after it. Those could stop at 0.05 eV/Å, so either may be a shelf and no true minimum.", "top_above_the_reactants_eV": {"rev-vdW-DF2": 0.81, "r²SCAN+rVV10": 0.79, "optB88-vdW": 0.76, "RPBE": 0.74, "range": "0.07 eV, 9% of their mean size (0.05 eV without RPBE)"}, "reaction_energy_eV": {"rev-vdW-DF2": -0.89, "r²SCAN+rVV10": -1.03, "optB88-vdW": -0.96, "RPBE": -1.09, "range": "0.20 eV, 20% of their mean size (0.14 eV without RPBE)", "signs": "agree"}, "rates": {"about": "By transition-state theory, at kT/h over the highest in free energy of the top and the two sides, with no tunnelling, diffusion or count of equivalent paths. Where two fragments meet, a constant is per site, and is to be multiplied by both coverages. The adsorbate's atoms vibrate harmonically on a rigid slab, with imaginary modes and those under 50 cm⁻¹ raised to that, which understates the entropy of what is loosely bound.", "°C": [200, 300, 400], "forward": {"rev-vdW-DF2_zero_point_change_to_the_top_eV": -0.11, "rev-vdW-DF2_prefactor_over_the_top_at_300_°C_per_s": "1.4e+13", "log10_rate_constant_per_s": {"rev-vdW-DF2": [5.6, 7.0, 8.0], "r²SCAN+rVV10": [5.9, 7.2, 8.2], "optB88-vdW": [6.2, 7.5, 8.4], "RPBE": [6.4, 7.6, 8.5], "range": [0.8, 0.6, 0.5], "range_without_RPBE": [0.6, 0.5, 0.4]}}, "backward": {"rev-vdW-DF2_zero_point_change_to_the_top_eV": -0.01, "rev-vdW-DF2_prefactor_over_the_top_at_300_°C_per_s": "2.2e+12", "log10_rate_constant_per_s": {"rev-vdW-DF2": [-5.7, -2.5, -0.3], "r²SCAN+rVV10": [-6.9, -3.5, -1.1], "optB88-vdW": [-5.9, -2.7, -0.4], "RPBE": [-7.0, -3.6, -1.2], "range": [1.3, 1.1, 0.9], "range_without_RPBE": [1.2, 1.0, 0.8]}}}, "in_rev-vdW-DF2": {"apart": {"CH3N(CH2)CH2CH2N(CH3)CH3*": "C to 1 Si; N to 1 Si (×2)", "CH2*": "C to 2 Si", "CH3N(CH3)CH2CH2NCH3*": "N to 1 Si (×2)"}, "along_the_path": {"before": {"eV_against_the_top_on_the_structures_mesh": -0.7, "parting_C1–N4_Å": 1.52, "bonded": "C to 1 Si; N to 1 Si (×2)"}, "top": {"eV_against_the_top_on_the_structures_mesh": 0.0, "parting_C1–N4_Å": 2.17, "bonded": "C to 1 Si; N to 1 Si (×2)"}, "after": {"eV_against_the_top_on_the_structures_mesh": -1.29, "parting_C1–N4_Å": 4.18, "bonded": "C to 1 Ni and 1 Si; N to 1 Si (×2)"}}, "at_the_top": {"bonds_to_the_slab_Å": {"C1–Si(s)": [1.86], "N4–Si(s)": [1.89], "N15–Si(s)": [2.09]}, "own_bonds_Å": {"N4–C5": 1.47, "N4–C9": 1.48, "C9–C12": 1.55, "C12–N15": 1.51, "N15–C16": 1.49, "N15–C20": 1.49}, "bader_charge_e": -1.14, "bader_charges_e": {"C1": -0.68, "N4": -1.17, "C5": 0.3, "C9": 0.3, "C12": 0.26, "N15": -1.08, "C16": 0.27, "C20": 0.26}, "work_function_eV": {"clean": 4.92, "with_it": 3.15}, "largest_move_of_a_slab_atom_Å": 0.34, "wavenumbers_cm-1": "326i 76 108 123 145 176 189 226 232 270 276 294 306 310 323 399 438 451 491 515 570 591 750 764 836 876 903 942 992 997 1005 1070 1077 1094 1126 1140 1167 1208 1277 1300 1314 1320 1367 1385 1388 1401 1406 1413 1423 1426 1431 1439 1443 1457 2882 2898 2912 2924 2931 2935 2962 2972 2989 2995 3007 3017 3031 3043 3088", "structure_Å": "C1 0.00 0.00 1.81; H2 -0.89 -0.09 2.45; H3 0.94 -0.02 2.38; N4 -0.20 2.16 1.70; C5 -1.55 2.28 2.28; H6 -2.23 1.56 1.80; H7 -1.99 3.28 2.14; H8 -1.50 2.05 3.36; C9 0.79 2.89 2.51; H10 1.78 2.72 2.05; H11 0.80 2.45 3.52; C12 0.49 4.41 2.62; H13 0.35 4.67 3.69; H14 -0.44 4.65 2.10; N15 1.51 5.38 2.09; C16 2.84 5.16 2.74; H17 3.53 5.94 2.40; H18 2.72 5.19 3.83; H19 3.24 4.19 2.43; C20 1.03 6.74 2.48; H21 0.94 6.80 3.57; H22 1.76 7.49 2.13; H23 0.06 6.93 2.00; Si(s) 0.08 -0.68 0.08; Si(s) 0.17 2.37 -0.14; Si(s) 1.78 5.39 0.02"}}, "run_times": ["a search for a fragment's poses with the learned potential PET-MAD (113 atoms): 1,078 s on 16 vCPUs (Intel Xeon).", "a search for a step's saddles with the learned potential PET-MAD (113 atoms): 1,112 s on 16 vCPUs (Intel Xeon).", "rev-vdW-DF2 search for a saddle and its ends in our DFT code, with the learned potential PET-MAD choosing the steps (113 atoms): 917 s on 16 vCPUs (AMD EPYC).", "rev-vdW-DF2 relaxation of a slab in our DFT code (90 atoms): 40 s on 16 vCPUs (AMD EPYC).", "rev-vdW-DF2 single point on a slab in our DFT code, with a search for lower electronic states, 3 runs (90 to 113 atoms): 27 to 527 s each on 16 vCPUs (AMD EPYC).", "r²SCAN+rVV10 single point on a slab in our DFT code, with a search for lower electronic states, 2 runs (90 to 113 atoms): 126 to 222 s each on 16 vCPUs (AMD EPYC).", "optB88-vdW single point on a slab in our DFT code, with a search for lower electronic states, 2 runs (90 to 113 atoms): 44 to 109 s each on 16 vCPUs (AMD EPYC).", "RPBE single point on a slab in our DFT code, with a search for lower electronic states, 2 runs (90 to 113 atoms): 29 to 102 s each on 16 vCPUs (AMD EPYC, Intel Xeon).", "searches for saddles and their ends with a learned potential, and not DFT (113 atoms): 18 s on one shared H100.", "rev-vdW-DF2 force constants of an adsorbate by finite differences in our DFT code, 4 runs (113 atoms): 779 to 1,053 s each on 16 vCPUs (AMD EPYC, Intel Xeon)."]}